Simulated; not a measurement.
{"formula": "Sc2PtZn", "space_group": "Fm-3m", "property": "surface energy and work function", "of": {"face": "(1 0 0)", "terminations": ["2 Sc, with PtZn at 1.65 Å beneath it as cut", "PtZn, with 2 Sc at 1.65 Å beneath it as cut"]}, "method": {"name": "r²SCAN on a slab", "program": "dft", "known_error": "In our r²SCAN tests, work functions were 0.2 eV too low on average and up to 0.7 (37 faces of 16 crystals), and five elements' mean surface energies within 21% of measurement; compounds' are untested."}, "notes": ["The surface stress is rough: in our test on one face of a metal, it went from 0.8 to 1.9 N/m with the mesh and the thickness.", "The cut breaks 18.4 Sc–Pt (2.86 Å), 18.4 Sc–Zn (2.86 Å), 9.2 Pt–Zn (3.30 Å) and 9.2 Sc–Sc (3.30 Å) bonds per nm², for the two new faces together.", "The slab's two sides differ, so its energy and stress are their means, and any pair of numbers is in the order of the terminations.", "The slab is bare and stoichiometric. A learned potential (PET-OMat) chose its cut and starting positions, from which r²SCAN relaxed it, with its middle held. A reconstruction may have been missed, and no other thickness was tried.", "The values leave out spin–orbit coupling."], "values": {"mean_surface_energy_J_per_m2": 1.7, "work_function_eV": [3.61, 4.22], "mean_tensile_surface_stress_averaged_over_directions_N_per_m": 1.2, "outer_atoms_move_out_from_slab_middle_A": [{"Sc": -0.08}, {"Pt": -0.33, "Zn": 0.15}]}, "structure": {"cell": {"a": 6.596}, "sites": [["Sc", "8c", 0.25, 0.25, 0.25], ["Pt", "4a", 0, 0, 0], ["Zn", "4b", 0.5, 0.5, 0.5]], "relaxed_in": "r²SCAN", "starting_structure": "a calculated one from the Open Quantum Materials Database", "slab": {"atoms": 20, "thickness_A": 16.5, "surface_cell": {"a": 4.66, "b": 4.66, "gamma": 90.0}}}, "ground_state": {"method": "r²SCAN", "program": "dft", "energy_above_hull_meV_per_atom": 0, "magnetic_order": "none"}, "run_times": {"this_property": ["The learned potential PET-OMat, first guess at the structure, which DFT may not use (4 atoms): 8 s on 4 vCPUs (AMD EPYC).", "The learned potential PET-OMat, screening and relaxations of candidate slabs, 3 runs (at most 112 atoms): from 29 s (1 face) to 1.8 min (8 faces) on 16 vCPUs (AMD EPYC), summing to 2.9 min.", "r²SCAN relaxation in a fixed cell, 4 runs (cell with vacuum): from 16 s (16 atoms, 64 k-points, 4 steps) to 46 s (32 atoms, 40 k-points, 5 steps) on 16 vCPUs, summing to 1.9 min.", "r²SCAN single point, 5 runs: from 17 s (16 atoms, 144 k-points, cell with vacuum) to 41 s (32 atoms, 84 k-points, cell with vacuum) on 16 vCPUs (AMD EPYC), summing to 2.4 min.", "r²SCAN single point, 3 runs (4 atoms): from 25 s (2,592 k-points) to 59 s (3,024 k-points) on 4 vCPUs, summing to 2.0 min.", "Together these used 2.1 vCPU-hours.", "These runs were for 4 cuts of its faces together."]}}